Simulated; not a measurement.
{"film": "amorphous In–Ga–Zn oxide (In:Ga:Zn = 1:1:4)", "defect": "one H in an oxygen vacancy", "method": "Plane-wave PAW DFT in VASP 6.6.1, with the potentials In_d, Ga_d_GW, Zn, O and H, at 450 eV, in a periodic amorphous cell of about 72 metal atoms, made self-consistent at the one k-point (¼, ¼, ¼). Each run begins with a rough one in PBEsol, which in a charged cell gives a BRMIX warning, as it starts from neutral atoms. Every run is a single point at a structure that r²SCAN relaxed in our DFT code, in a cell that a learned potential had quenched. A defect's structure is a minimum from a search about one site. It needn't be the lowest there, nor its charge the stable one. The cell has one defect for about 100 O, and a uniform background cancels any charge. Its O are matched to the perfect film's by the least movement, which also names any vacant site, and a distance from the defect is from the nearest of that site and its H. r²SCAN and LAK are meta-GGAs, and HSE06 is a screened hybrid. A shift is a core electron's binding energy, as XPS sees it, less its element's mean in the perfect cell. An initial-state shift has no hole, and is that of the depth of r²SCAN's 1s level, for the metals too. A shift with the hole comes from the cost in total energy of taking an electron from one atom's O 1s, In 3d, Ga 2p or Zn 2p shell and out of the cell, while the valence electrons relax, without spin, and the atoms and the other core electrons are held. That cost less the 1s level's depth is set against its mean over eight O, or two atoms of that metal, drawn at random from the perfect cell, and the difference is added to the initial-state shift. A defect's cell is aligned with the perfect one on the levels of the half of the atoms that lie furthest from the defect. The atoms described are any hydroxyl's O, the nearest metal to any H on metal and, where electrons are trapped, the nearby metal or pair of metals whose spheres gain most s electrons in r²SCAN. Beside an H, those must also match the metals that hold the electrons in our DFT code. If that leaves no O or no metal, the most changed one is added, which is that within 4 Å whose 1s level the defect moves most, up or down. In, Ga and Zn count as bonded to O within 2.65, 2.35 and 2.5 Å, and to H within 2.45, 2.2 and 2.25, and H to O within 1.3.", "film's_making": "The film is modelled by 6 cubic, periodic and stoichiometric cells of 156 atoms, with no surface and no hydrogen of their own. A learned potential cooled each from a melt, at 10 K/ps from 1,900 to 700 K, at no pressure. 2 more of this film's cells were dropped for beginning to crystallise. r²SCAN relaxed the cells to zero pressure, though a cube keeps a shear stress of about 1 GPa, and aged them: it put a vacancy (neutral, and +2) or a proton at each O, or a hydride beside each metal atom, relaxed, undid that and relaxed again, and kept any form that was over 0.04 eV lower with no O–O or metal–metal bond. A wider search can still find lower ones. A sputtered or ALD film isn't made so, and its structure may differ.", "known_errors": "An initial-state shift can have the wrong sign beside a defect: in our first 450 or so defects, r²SCAN's hole added 0.4 to 1.0 eV at a hydroxyl, and took 0.3 to 1.0 eV from a metal with trapped electrons, 0.2 ± 0.1 from a hydride's metal and 0.1 ± 0.2 from an O beside a vacancy. Beside a charged defect that was alone, with no free carriers, the shifts would be roughly 0.2 eV higher for each positive charge and lower for each negative one, which can be 100% of them, and that isn't added. The few drawn atoms leave the zero of the shifts with a hole unsure by about 0.04 eV, or 8% of a shift of 0.5 eV. In five defects' cells, a cutoff of 600 eV or four k-points moved r²SCAN's shifts by at most 0.01 eV, or 2% of their mean size. Between gases, such shifts were within about 5% of those of PySCF with all electrons, though each metal had only two or three gases. No larger cell was tried, and no second code has repeated a film.", "lab_check": "Against hydroxyls' measured O 1s shifts in eight crystalline hydroxides and oxyhydroxides, r²SCAN's were 14% (0.16 eV) off on average, mostly too small, which passes our bar of 25%. LAK's and HSE06's were 12% off. In amorphous InGaZnO₄, ZnGa₂O₄ and ZnAl₂O₄, seven separations of O 1s from a metal's line, less the same in that metal's own oxide, were 92% (0.23 eV) off in r²SCAN, which misses that bar, though the sources themselves scatter by 0.1 to 0.3 eV. The shifts of metal–metal bonds in GaSe and InSe had the right sign and were 33% too small, but are too few for a test. No shift at a vacancy or a hydride was checked.", "series": "XPS shifts: single H atoms in oxygen vacancies in amorphous In–Ga–Zn oxide (In:Ga:Zn = 1:1:4)", "cell": {"name": "cell 2, site 146", "atoms_with_no_defect": "In12 Ga12 Zn48 O84", "side_Å": 12.43, "film's_density_g/cm³": 5.7}, "charge": "−1", "hydrogen_is": "H on metal", "metals_about_the_vacant_site_in_the_perfect_film": "InGaZn", "atoms_within_4_Å_of_the_defect_or_described_below,_by_their_numbers_in_this_cell,_xyz_in_Å": "the vacant site: 0.61 0.37 -0.73; H 155: 0.00 0.00 0.00; Ga 20: 0.26 1.09 1.14; In 5: 2.23 -0.88 -1.19; In 9: -1.68 -1.14 0.87; Zn 33: 1.11 1.91 -2.44; O 135: -2.51 0.17 -0.44; O 128: 1.98 0.62 1.66; O 127: -1.17 0.71 2.30; O 130: -0.88 2.02 -2.31; O 109: -0.86 -2.61 -0.47; O 136: -0.38 2.72 0.53; O 123: 2.00 -2.11 0.69; O 72: -0.36 -1.75 2.40; O 122: 2.26 0.65 -3.36; O 141: 2.03 3.12 -1.11; Zn 54: 1.62 -1.25 2.40; In 10: -2.44 2.24 -0.34; Zn 24: 3.61 2.13 -0.58; Zn 49: -0.23 -2.50 -2.68; Zn 37: 0.59 -3.48 0.52; O 115: 1.69 -2.53 -2.57; Ga 16: 0.71 4.01 -0.13; In 11: -1.74 0.65 -3.63; Zn 40: -0.62 -0.42 3.87", "about_this_form": ["In r²SCAN this form's highest filled level lies over the conduction edge or within 0.3 eV of it, so in a larger cell the band may take its electrons.", "Its H is bonded as at charge +1, and metals nearby trap the two further electrons. Except in Ga-rich films with no In, such forms nearly always lie over their site's form at +1 in HSE06, even with the Fermi level at the conduction edge."], "atoms": [{"line": "O 1s of atom 127", "is": "the most changed O within 4 Å", "neighbours_(and_how_many_O_each_metal_has)": "Ga at 1.88 Å (3 O), Zn at 1.95 Å (4 O), Zn at 2.01 Å (4 O), In at 2.39 Å (5 O)", "from_the_defect_Å": 2.67, "in_the_perfect_film": "Ga at 1.90 Å (4 O), Zn at 2.00 Å (4 O), Zn at 2.07 Å (4 O), In at 2.26 Å (5 O)", "moved_from_there_Å": 0.33, "initial-state_shift_in_r²SCAN_eV": -0.18, "of_which_the_change_from_the_perfect_film_eV": -0.27, "shift_with_the_hole_eV": {"r²SCAN": -0.18, "LAK": -0.18, "HSE06": -0.21}}, {"line": "Ga 2p of atom 20", "is": "the nearest metal to an H on metal", "neighbours": "O at 1.85, 1.86 and 1.88 Å; H at 1.60 Å; nearest metal In at 2.97 Å", "from_the_defect_Å": 1.6, "in_the_perfect_film": "O at 1.85, 1.86, 1.87 and 1.90 Å; nearest metal Zn at 3.07 Å", "moved_from_there_Å": 0.28, "initial-state_shift_in_r²SCAN_eV": -0.01, "of_which_the_change_from_the_perfect_film_eV": 0.05, "shift_with_the_hole_eV": {"r²SCAN": -0.24, "LAK": -0.26, "HSE06": -0.32}}, {"line": "In 3d of atom 5", "is": "a metal with a share of the trapped electrons", "neighbours": "O at 2.21, 2.26, 2.31 and 2.65 Å; nearest metal Zn at 2.97 Å", "from_the_defect_Å": 2.1, "in_the_perfect_film": "O at 2.09, 2.13, 2.17, 2.17, 2.35 and 2.41 Å; nearest metal Zn at 2.96 Å", "moved_from_there_Å": 0.07, "s_electrons_gained_in_r²SCAN": 0.29, "initial-state_shift_in_r²SCAN_eV": 0.08, "of_which_the_change_from_the_perfect_film_eV": 0.06, "shift_with_the_hole_eV": {"r²SCAN": -0.98, "LAK": -0.97, "HSE06": -1.16}}], "other_atoms_within_4_Å": {"columns": "the atom (and its neighbours), its distance from the defect in Å, its initial-state shift in r²SCAN, and the change in that from the perfect film, in eV", "rows": ["In 9 (5 O and 1 H, was 5 O) 2.21 0.03 -0.05", "Zn 33 (4 O, was 5 O) 2.35 0.34 0.45", "O 135 (In2Zn) 2.56 -0.44 0.04", "O 128 (Ga2Zn) 2.66 -0.15 0.00", "O 130 (In2Zn2) 2.73 0.22 0.10", "O 109 (InZn3) 2.79 0.18 -0.06", "O 136 (InGa2) 2.80 0.34 0.08", "O 123 (InGaZn2) 2.99 -0.13 -0.11", "O 72 (InZn3) 2.99 -0.17 -0.02", "O 122 (InGaZn2) 3.11 -0.15 -0.13", "O 141 (GaZn3) 3.12 0.87 0.23", "Zn 54 (5 O) 3.15 -0.14 -0.05", "In 10 (6 O) 3.33 -0.05 0.07", "Zn 24 (4 O) 3.49 0.64 0.27", "Zn 49 (4 O) 3.56 0.23 0.06", "Zn 37 (4 O) 3.57 -0.38 -0.05", "O 115 (InZn3) 3.59 -0.09 -0.09", "Ga 16 (4 O) 3.69 0.47 0.06", "In 11 (5 O) 3.73 0.37 0.01", "Zn 40 (4 O) 3.94 0.10 -0.20"]}, "initial-state_shifts_in_r²SCAN_of_the_cell's_83_O": {"mean_change_from_the_perfect_film_of_the_11_within_4_Å_eV": -0.02, "greatest_eV": {"here": 1.28, "at_the_same_sites_in_the_perfect_film": 1.3}, "number_over_+0.8_eV": {"here": 4, "at_the_same_sites_in_the_perfect_film": 3}}, "rough_addition_to_the_shifts_beside_the_defect_if_it_were_alone,_with_no_background_or_free_carriers,_as_a_point_charge_in_the_film's_calculated_static_permittivity_eV": -0.22, "mean_seconds_for_one_hole_on_16_vCPUs,_with_the_last_two_starting_from_r²SCAN's_orbitals": {"the start in PBEsol": 221, "r²SCAN": 385, "LAK": 447, "HSE06": 2528}, "run_times": ["r²SCAN ground state, with core levels and field gradients, in VASP, 2 runs (156 atoms): 605 to 633 s each on 16 vCPUs (AMD EPYC).", "single points with a core hole in r²SCAN, then LAK, then HSE06, in VASP, 3 runs (156 atoms): 3,293 to 3,932 s each on 16 vCPUs (AMD EPYC).", "LAK ground state, with core levels and field gradients, in VASP (156 atoms): 755 s on 16 vCPUs (AMD EPYC).", "HSE06 ground state, with core levels and field gradients, in VASP (156 atoms): 3,564 s on 16 vCPUs (AMD EPYC)."]}